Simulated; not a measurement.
{"formula": "Ca2PtGe2", "space_group": "C2/m", "property": "Bader charges", "method": {"name": "r²SCAN, with Bader's analysis of the density", "program": "our DFT code", "known_error": "In our tests on over 100 crystals, our DFT code's and VASP's mean charges of an element differed by 0.01 e in the median, and by about 0.3 e at most, in perchlorates, where our DFT code's match a calculation with all the electrons."}, "notes": ["Sites are numbered by element in the order of the structure's list, and are given only where an element's atoms differ by 0.05 e or more.", "A Bader charge is not an oxidation state: in a salt it's usually smaller, and in an alloy it also counts how the atoms share the space.", "Our own script averages the atoms' charges, and gives any maximum of the density on a bond between two like atoms of a non-metal or metalloid to those atoms.", "Electrons between the atoms, as in an electride, count as an atom's unless the density has a maximum there.", "The values leave out spin–orbit coupling."], "values": {"mean_charges_e": {"Ca": 1.38, "Pt": -1.37, "Ge": -0.7}, "charges_of_unlike_sites_e": {"Ge1": -0.2, "Ge2": -1.19}, "mean_basin_volumes_Å3": {"Ca": 14.0, "Pt": 27.7, "Ge": 26.3}}, "structure": {"cell": {"a": 10.68, "b": 4.372, "c": 10.532, "beta": 118.15}, "sites": [["Ca", "4i", 0.0075, 0, 0.3272], ["Ca", "4i", 0.189, 0, 0.1112], ["Pt", "4i", 0.2725, 0, 0.6549], ["Ge", "4i", 0.3525, 0, 0.4447], ["Ge", "4i", 0.4848, 0, 0.1138]], "relaxed_in": "r²SCAN", "starting_structure": "a calculated one from the Open Quantum Materials Database"}, "ground_state": {"method": "r²SCAN", "program": "our DFT code", "energy_above_hull_meV_per_atom": 1, "magnetic_order": "none"}, "run_times": {"this_property": ["Our DFT code, r²SCAN single point with Bader charges (10 atoms, 480 k-points): 16 s on 16 vCPUs (AMD EPYC)."]}}